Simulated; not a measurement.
{"step": "CCHCH2O* → CCHCHO* + H*", "face": "Co(0001)", "about": "Part of a network of reactions for the thermal atomic layer deposition of Co on itself. The slab was cut from the crystal at rev-vdW-DF2's lattice (a = 2.478, c = 4.003 Å), and is 6.0 Å thick, with its lowest 50% of atoms held. It's a magnet in rev-vdW-DF2, with up to 1.7 μB on an atom, and the learned potentials that proposed its structures take no spin. In rev-vdW-DF2's tests of this slab with Cl, CO and an adatom, a finer k-mesh than the energies' moved an energy of adsorption by up to 0.02 eV (1.2%), a wider cell (where the site was the same) by 0.01 eV (0.7%), and more held layers by 0.02 eV (0.9%), where the percentages are of those energies' mean size. r²SCAN+rVV10 makes the clean slab a stronger magnet than rev-vdW-DF2 does (1.80 μB an atom against 1.67), and can stand apart on it: counted from CH₄ and H₂, it puts a C atom 0.67 eV higher, against at most 0.13 on the pure metals without spin.", "method": "Plane-wave PAW DFT in our DFT code. rev-vdW-DF2 made the structures and vibrations, from starts that learned potentials proposed, and r²SCAN+rVV10, optB88-vdW and RPBE are single points on those structures. optB88-vdW is close kin to rev-vdW-DF2, so their agreement shows little, and RPBE has no dispersion, so it binds large fragments too weakly. A star marks what is adsorbed. Each fragment is alone in its cell on a clean face, where a film that grows is crowded and rough. Energies are electronic, with no zero-point energy unless they say so. The slab is Co64, with its lowest 32 atoms held, in a cell of 0.85 nm² by 22.5 Å, with a dipole correction. Its k-mesh is 2×2 shifted for structures and 3×3 shifted for energies, which are extrapolated from a Gaussian smearing of 0.2 eV. Each energy had a search for lower electronic states. rev-vdW-DF2's also tested for a magnet, and the other methods have spin only where it found one. Wavenumbers are with the slab held still, so by the reduced mass the stretch of a bond to one of its atoms is too low, by up to about half where that atom is much the lighter. Reactants and products are each at their lowest found, and apart, from runs that aren't among those timed here. Atoms count as bonded within 1.22 times the sum of their covalent radii plus 0.1 Å, and hollows of different stacking aren't told apart.", "search": "The learned potential PET-MAD began 18 scans and 40 guesses with the bonds half made, and refined the lowest, which it also tried at 24 other places. Another learned potential climbed from 32 copies of the lowest tops. DFT tried 4 of the lowest paths, and a lower one may exist. Moves between sites and conformers are taken to be faster than the step. One calculator jumped between all these structures, which is the likely cause of any warning on its trajectory's energy.", "known_errors": ["Against 15 barriers of small molecules on Ru, Rh, Ir and NiAl, derived from measurements (three are those of functionals that match molecular beams, one of them RPBE), the mean absolute error was 0.41 eV (46% of the mean size) in rev-vdW-DF2, 0.50 (55%) in r²SCAN+rVV10, 0.35 (39%) in optB88-vdW and 0.16 (18%) in RPBE. On average rev-vdW-DF2 put the 7 from the gas 0.56 eV (77%) too low, the 5 splittings on the surface 0.29 eV (31%) too low and the 3 recombinations 0.28 eV (22%) too high. In rev-vdW-DF2, 29 differences between them of over 0.2 eV (0.87 on average) were 58% off, and 86% had the right sign. So rev-vdW-DF2 missed our pass mark (0.2 eV and 25%, with differences under 50% off and 85% right in sign). RPBE met it. Trends between faces are barely tested. No measured case had a halogen, a precursor or a large ligand, or was on Mo or a silicide.", "A random 162 steps were searched again on PET-MAD alone, about three times as hard and from another seed. In rev-vdW-DF2 its top was over 0.1 eV lower (about 14% of a typical barrier) in 24, and that much higher in 11. Only 10 of the lower ones were converged saddles that lead to the products, and those were at most 0.5 eV lower.", "As a test of the program alone, VASP made r²SCAN+rVV10 single points on the same structures for 1099 steps of smaller fragments without spin. Its barriers differed from our DFT code's by a mean 0.004 eV (0.6% of their mean size), and by at most 0.03."], "outcome": "The top is a saddle that was converged on DFT's forces, with a negative curvature along its mode. DFT relaxations from its two sides gave the structures before and after it. Those could stop at 0.05 eV/Å, so either may be a shelf and no true minimum.", "top_above_the_reactants_eV": {"rev-vdW-DF2": 0.74, "r²SCAN+rVV10": 0.86, "optB88-vdW": 0.84, "RPBE": 0.89, "range": "0.15 eV, 18% of their mean size (0.12 eV without RPBE)"}, "reaction_energy_eV": {"rev-vdW-DF2": -0.23, "r²SCAN+rVV10": 0.03, "optB88-vdW": -0.22, "RPBE": -0.32, "range": "0.35 eV, 175% of their mean size (0.26 eV without RPBE)", "signs": "too near zero to tell"}, "rates": {"about": "By transition-state theory, at kT/h over the highest in free energy of the top and the two sides, with no tunnelling, diffusion or count of equivalent paths. Where two fragments meet, a constant is per site, and is to be multiplied by both coverages. The adsorbate's atoms vibrate harmonically on a rigid slab, with imaginary modes and those under 50 cm⁻¹ raised to that, which understates the entropy of what is loosely bound.", "°C": [200, 300, 400], "forward": {"rev-vdW-DF2_zero_point_change_to_the_top_eV": -0.17, "rev-vdW-DF2_prefactor_over_the_top_at_300_°C_per_s": "1.1e+13", "log10_rate_constant_per_s": {"rev-vdW-DF2": [6.9, 8.1, 8.9], "r²SCAN+rVV10": [5.6, 7.0, 7.9], "optB88-vdW": [5.9, 7.2, 8.1], "RPBE": [5.3, 6.7, 7.7], "range": [1.6, 1.4, 1.2], "range_without_RPBE": [1.3, 1.1, 1.0]}}, "backward": {"rev-vdW-DF2_zero_point_change_to_the_top_eV": -0.04, "rev-vdW-DF2_prefactor_over_the_top_at_300_°C_per_s": "4.0e+12", "log10_rate_constant_per_s": {"rev-vdW-DF2": [2.7, 4.4, 5.7], "r²SCAN+rVV10": [4.1, 5.6, 6.7], "optB88-vdW": [1.7, 3.6, 5.0], "RPBE": [0.0, 2.2, 3.8], "range": [4.1, 3.4, 2.9], "range_without_RPBE": [2.4, 2.0, 1.7]}}}, "in_rev-vdW-DF2": {"apart": {"CCHCH2O*": "C to 3 Co; C to 1 Co; O to 3 Co", "CCHCHO*": "C to 3 Co; C to 1 Co; O to 1 Co", "H*": "H to 3 Co"}, "along_the_path": {"before": {"eV_against_the_top_on_the_structures_mesh": -0.72, "parting_C4–H6_Å": 1.1, "bonded": "C to 3 Co; C to 1 Co; O to 3 Co"}, "top": {"eV_against_the_top_on_the_structures_mesh": 0.0, "parting_C4–H6_Å": 1.52, "bonded": "C to 3 Co; C to 1 Co (×2); H to 1 Co; O to 2 Co"}, "after": {"eV_against_the_top_on_the_structures_mesh": -0.72, "parting_C4–H6_Å": 2.61, "bonded": "C to 3 Co; C to 1 Co (×2); H to 3 Co; O to 3 Co"}}, "at_the_top": {"bonds_to_the_slab_Å": {"C1–Co(s)": [1.83, 1.89, 1.91], "C2–Co(s)": [2.15], "C4–Co(s)": [2.15], "H6–Co(s)": [1.57], "O7–Co(s)": [1.99, 1.99]}, "own_bonds_Å": {"C1–C2": 1.42, "C2–H3": 1.09, "C2–C4": 1.48, "C4–H5": 1.1, "C4–O7": 1.39}, "bader_charge_e": -1.15, "bader_charges_e": {"C1": -0.52, "C2": -0.09, "H3": 0.06, "C4": 0.45, "H5": 0.07, "H6": -0.09, "O7": -1.03}, "work_function_eV": {"clean": 5.21, "with_it": 4.54}, "d_band_centre_of_the_bonded_atoms_when_clean_eV": -1.39, "moment_of_the_cell_μB": {"clean": 106.89, "with_it": 104.68}, "largest_move_of_a_slab_atom_Å": 0.14, "wavenumbers_cm-1": "965i 91 217 258 317 365 448 475 515 578 716 774 922 1006 1101 1139 1253 1325 1743 2968 3040", "structure_Å": "C1 0.00 0.00 1.20; C2 -0.63 0.96 2.02; H3 -0.11 1.57 2.77; C4 -2.11 0.85 2.10; H5 -2.59 1.08 3.06; H6 -2.84 2.06 1.52; O7 -2.56 -0.33 1.53; Co(s) -1.29 -0.88 0.09; Co(s) 1.22 -0.78 0.08; Co(s) -0.06 1.46 0.01; Co(s) -2.55 1.47 0.09; Co(s) -3.82 -0.77 0.06"}}, "run_times": ["a search for a fragment's poses with the learned potential PET-MAD (71 atoms): 495 s on 16 vCPUs (AMD EPYC).", "a search for a step's saddles with the learned potential PET-MAD (71 atoms): 580 s on 16 vCPUs (Intel Xeon).", "rev-vdW-DF2 search for a saddle and its ends in our DFT code, with the learned potential PET-MAD choosing the steps, 2 runs (71 atoms): 1,108 to 1,367 s each on 16 vCPUs (Intel Xeon).", "rev-vdW-DF2 relaxation of a slab in our DFT code (64 atoms): 82 s on 16 vCPUs (Intel Xeon).", "rev-vdW-DF2 single point on a slab in our DFT code, with a search for lower electronic states, 3 runs (64 to 71 atoms): 138 to 294 s each on 16 vCPUs (Intel Xeon).", "r²SCAN+rVV10 single point on a slab in our DFT code, with a search for lower electronic states, 2 runs (64 to 71 atoms): 241 to 1,002 s each on 16 vCPUs (AMD EPYC, Intel Xeon).", "optB88-vdW single point on a slab in our DFT code, with a search for lower electronic states, 2 runs (64 to 71 atoms): 202 to 277 s each on 16 vCPUs (AMD EPYC, Intel Xeon).", "RPBE single point on a slab in our DFT code, with a search for lower electronic states, 2 runs (64 to 71 atoms): 124 to 149 s each on 16 vCPUs (AMD EPYC).", "searches for saddles and their ends with a learned potential, and not DFT (71 atoms): 23 s on one shared H100.", "rev-vdW-DF2 force constants of an adsorbate by finite differences in our DFT code, 2 runs (71 atoms): 305 to 895 s each on 16 vCPUs (AMD EPYC, Intel Xeon)."]}